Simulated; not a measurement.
{"formula": "SrZn6Ga2", "space_group": "P4/mmm", "property": "electric field gradients and quadrupole couplings", "method": {"name": "r²SCAN", "program": "dft", "known_error": "In our tests on 74 crystals, 83 quadrupole couplings of various elements lay typically 10% from the measured ones, and within 25% four times in five, though small ones can be far off."}, "notes": ["The gradients are for atoms at rest. Vzz is the tensor's principal value of largest size. A coupling is the size of eQVzz/h, for the isotope's tabulated quadrupole moment Q (Stone, IAEA, INDC(NDS)-0833, 2021). A site's number counts its element's sites in the structure's order."], "caution": "Some of these results are doubtful; see the notes after them.", "values": {"sites": {"Sr": {"Vzz_1e21_V_per_m2": 1.77, "asymmetry": 0.0, "isotope": "87Sr", "quadrupole_coupling_size_MHz": 13.1, "highest_NQR_line_MHz": 2.18}, "Zn1": {"Vzz_1e21_V_per_m2": -1.88, "asymmetry": 0.0, "isotope": "67Zn", "quadrupole_coupling_size_MHz": 5.56, "highest_NQR_line_MHz": 1.67}, "Zn2": {"Vzz_1e21_V_per_m2": 0.2, "asymmetry": 0.0, "isotope": "67Zn", "quadrupole_coupling_size_MHz": 0.576, "highest_NQR_line_MHz": 0.173}, "Zn3": {"Vzz_1e21_V_per_m2": 2.25, "asymmetry": 0.72, "isotope": "67Zn", "quadrupole_coupling_size_MHz": 6.64, "highest_NQR_line_MHz": 1.84}, "Ga": {"Vzz_1e21_V_per_m2": 4.38, "asymmetry": 0.0, "Vzz_axis": "along c (towards a neighbouring Ga)", "isotope": "69Ga", "quadrupole_coupling_size_MHz": 18.1, "highest_NQR_line_MHz": 9.06}}}, "structure": {"cell": {"a": 4.224, "c": 8.78}, "sites": [["Sr", "1a", 0, 0, 0], ["Zn", "1b", 0, 0, 0.5], ["Zn", "1d", 0.5, 0.5, 0.5], ["Zn", "4i", 0, 0.5, 0.3091], ["Ga", "2h", 0.5, 0.5, 0.1486]], "relaxed_in": "r²SCAN", "starting_structure": "a calculated one from the Alexandria database"}, "ground_state": {"method": "r²SCAN", "program": "dft", "energy_above_hull_meV_per_atom": 94, "magnetic_order": "none"}, "notes_on_the_results": {"notes": ["By Löwdin's projections, Ga's p orbital along the axis of Vzz holds 0.92 electrons, and the two across it 1.04 each on average. These counts move charge from anions to cations, so they compare only between sites with like neighbours, and to about 0.03 electron. In our tests an imbalance of under 0.2 electron followed the gradient poorly.", "At Sr, Zn1, Zn2 and Zn3, a coarser mesh of k-points may change the gradient by up to a quarter, or by 0.04 × 10²¹ V/m² where it is small."]}, "run_times": {"this_property": ["r²SCAN single point with electric field gradients (9 atoms, 2,560 k-points): 14 s on 16 vCPUs (AMD EPYC).", "r²SCAN single point with electric field gradients (9 atoms, 1,210 k-points): 25 s on 4 vCPUs (Intel Xeon).", "r²SCAN single point (9 atoms, 512 k-points): 19 s on 4 vCPUs (AMD EPYC).", "Together these used 6.7 vCPU-minutes."]}}